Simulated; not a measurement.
{"formula": "Y7RuBr12", "space_group": "R-3", "property": "Mössbauer parameters", "of": {"nucleus": "99Ru"}, "method": {"name": "r²SCAN+rVV10", "program": "dft", "known_error": "In our tests its isomer shifts missed 11 measured ones by 0.06 mm/s on average, of a range of 1.9."}, "notes": ["The parameters are for atoms at rest. Velocities are for the γ ray of 89.4 keV. The coupling is eQVzz, for the excited level's tabulated quadrupole moment Q of +231 mb (Stone, IAEA, INDC(NDS)-0833, 2021).", "The hyperfine field rests on the calculated magnetic order, leaves out its orbital and dipolar parts, which can be as large, and isn't given as a value. In our tests on two oxides, with parallel spins, it was 0.9 and 2.9 times the measured one.", "The isomer shift is against Ru metal, from the density at the nucleus by a straight line that is fitted to the measured shifts of 11 sites. Four of those are complex ions, which we calculated in salts of our own choice. We haven't compared this nucleus's calculated couplings with measured ones.", "The gradients are those of the magnetic state, whose order, uneven filling of the orbitals or slight distortion can give a site a gradient or an asymmetry that the structure's symmetry forbids.", "The remaining notes are on the crystal's structure and ground state.", "Without a U, r²SCAN+rVV10 can turn an insulating oxide or halide with moments into a metal.", "r²SCAN+rVV10 can give a metal moments that are too large, or that the real one lacks, and can choose the wrong order."], "structure": {"cell": {"a": 14.578, "c": 9.916}, "sites": [["Y", "3a", 0, 0, 0], ["Y", "18f", 0.0453, 0.1661, 0.3467], ["Ru", "3b", 0, 0, 0.5], ["Br", "18f", 0.0205, 0.5882, 0.1604], ["Br", "18f", 0.0505, 0.183, 0.8459]], "relaxed_in": "r²SCAN+rVV10", "starting_structure": "a guess, made by putting other elements into another crystal's structure, and relaxing or resizing it with learned potentials"}, "values": {"sites": {"Ru": {"isomer_shift_mm_per_s": 0.57, "quadrupole_coupling_mm_per_s": -0.17, "Vzz_1e21_V_per_m2": -2.13, "asymmetry": 0, "Vzz_axis": "along c", "contact_hyperfine_field_T": null}}}, "ground_state": {"method": "r²SCAN+rVV10", "program": "dft", "energy_above_hull_meV_per_atom": 13, "magnetic_order": "ferromagnetic"}, "notes_on_the_results": {"notes": ["At Ru the calculation gives a contact hyperfine field of −6.3 T, counted as positive along the crystal's net spin moment.", "By Löwdin's projections, Ru's d orbitals hold 7.40 electrons, and dxy + dx²−y² − (dxz + dyz)/2 − dz² is +0.02, with z along the axis of Vzz. These counts move charge from anions to cations, so they compare only between sites with like neighbours, and to about 0.03 electron. A positive imbalance makes Vzz more positive, but uneven p orbitals, which aren't counted, often outweigh it."]}, "run_times": {"this_property": ["r²SCAN+rVV10 single point with electric field gradients, 2 runs (20 atoms, spin-polarised): 94 s (162 k-points) and 2.7 min (7×7×7 k-mesh) on 16 vCPUs (Intel Xeon).", "r²SCAN+rVV10 single point (20 atoms, 162 k-points, spin-polarised): 1.8 min on 16 vCPUs (Intel Xeon).", "Together these used 96 vCPU-minutes."]}}